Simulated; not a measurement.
{"formula": "BaFeO3", "space_group": "P6_3/mmc", "property": "plasma frequency and Fermi velocity", "method": {"name": "r²SCAN+U (U = 2.5 eV on Fe)", "program": "The DFT code and BoltzTraP2 26.3.1", "known_error": "In our tests on 28 metals, its plasma frequencies missed the measured ones by 13% in the median and were mostly too high, most of all in the magnets Fe and FeSn, at 1.7 and 2.6 times the measured."}, "notes": ["BoltzTraP2 interpolated the bands from 183 irreducible k-points. The sums over the Fermi surface are at 300 K, without spin–orbit coupling. The plasma frequency is Drude's, unscreened. All electrons are taken to have one mean free path λ, which isn't calculated. Correlations that make electrons heavier are left out.", "These figures depend on the U, and this method can leave a real Mott insulator metallic.", "These are the figures of the magnetic order that is given, and can change much with that order.", "The remaining notes are on the crystal's structure and ground state.", "r²SCAN+U can choose the wrong magnetic order, or give one to a crystal that really has none."], "caution": "Some of these results are doubtful; see the notes after them.", "structure": {"cell": {"a": 5.665, "c": 13.858}, "sites": [["Ba", "2b", 0, 0, 0.25], ["Ba", "4f", "1/3", "2/3", 0.0903], ["Fe", "2a", 0, 0, 0], ["Fe", "4f", "1/3", "2/3", 0.6554], ["O", "6h", 0.5188, 0.0376, 0.25], ["O", "12k", 0.1685, 0.337, 0.5815]], "relaxed_in": "r²SCAN+U (U = 2.5 eV on Fe)", "starting_structure": "a calculated one from the Materials Project"}, "values": {"plasma_frequency_eV": 0.86, "rms_fermi_velocity_1e5_m_per_s": 1.21, "resistivity_times_mean_free_path_1e-16_ohm_m2": 95.9, "lowest_plasma_frequency_eV": 0.32, "highest_plasma_frequency_eV": 1.02, "resistivity_times_mean_free_path_along_best_axis_1e-16_ohm_m2": 70.1, "resistivity_times_mean_free_path_along_worst_axis_1e-16_ohm_m2": 364}, "ground_state": {"method": "r²SCAN+U", "program": "dft", "energy_above_hull_meV_per_atom": 21, "magnetic_order": "antiferromagnetic", "kind_of_order_is_decided_in_this_method": false}, "notes_on_the_results": {"notes": ["The plasma frequency is 1.02 eV in the ab plane and 0.32 along c, with a root mean square of 0.86. On their own k-mesh, these sums have 0.24 states per eV and atom at the Fermi level.", "The resistivity times λ is 70.1 × 10⁻¹⁶ Ω m² in the ab plane and 364 along c, with a harmonic mean of 95.9.", "In this method it has few carriers, whose number rests on a slight overlap of the bands, so these figures are only rough.", "The remaining notes are on the crystal's structure and ground state.", "The crystal lies 21 meV per atom above another structure of this formula, in space group R3m.", "The magnetic order is undecided, since the lowest states are too close to rank with confidence.", "The Fe ions lie on a symmetry axis and, by a rough count from the net moment, may have their d level partly filled, and no run started from a Jahn–Teller distortion that alternates from ion to ion. So r²SCAN+U could have missed a gap that needs such a distortion, or an order of the orbitals or charges.", "The crystal comes out as a metal with its U, which suits insulators: a U favours moments, and an order of charges or orbitals that would open a gap can be missed."]}, "run_times": {"this_property": ["r²SCAN+U single point with band energies, 5 runs (30 atoms, 324 k-points, spin-polarised): from 45 s (bands at 35 k-points) to 2.3 min (bands at 320 k-points) on 16 vCPUs (AMD EPYC), summing to 6.9 min.", "BoltzTraP2, band interpolation and Boltzmann transport, 3 runs (30 atoms, 6 bands): from 2 s (35 irreducible k-points) to 3 s (183 irreducible k-points) on 4 vCPUs (Intel Xeon), summing to 7 s.", "Together these used 1.9 vCPU-hours."]}}